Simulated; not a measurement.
{"formula": "LaZrSb", "space_group": "P4/nmm", "property": "relaxed structure and formation energy", "method": {"name": "r²SCAN+rVV10", "program": "dft", "known_error": "On compounds with a large volume per atom in our tests, it missed measured formation enthalpies by 0.06 eV per atom and volumes by 1.7% on average. Its competing phases and elements may have used any of our builds. Put on one zero, their energies agreed within 0.13 meV per atom in nine of ten, but about one magnetic run in fifty ended in another state."}, "notes": ["A learned potential took the relaxation's first steps, and DFT finished it. No distortion of lower symmetry was looked for, except any that an order of spins or orbitals brings, so the crystal may be unstable against one.", "The values with spin–orbit coupling rest on a further run, with no atom moved and the spins started along c. All the others leave it out.", "The hull is built from a list of measured and predicted phases of these elements, in the same method. Most of those were relaxed by a learned potential and then loosely by DFT, which in a few left the potential's cell as it was.", "In our tests the cohesive energies of 22 transition metals missed by 0.4 eV per atom on average, and a compound carries its elements' errors in proportion.", "The states at the Fermi level are averaged over about 0.1 eV.", "r²SCAN+rVV10 can give a metal moments that are too large, or that the real one lacks, and can choose the wrong order."], "caution": "Some of these results are doubtful; see the notes after them.", "structure": {"origin_choice": 2, "cell": {"a": 4.394, "c": 8.727}, "sites": [["La", "2c", 0.25, 0.25, 0.3567], ["Zr", "2a", 0.75, 0.25, 0], ["Sb", "2c", 0.25, 0.25, 0.7601]], "relaxed_in": "r²SCAN+rVV10", "before_relaxation": {"source": "a calculated one from the Alexandria database", "space_group": "P4/nmm", "origin_choice": 2, "cell": {"a": 4.43, "c": 8.654}, "sites": [["La", "2c", 0.25, 0.25, 0.3539], ["Zr", "2a", 0.75, 0.25, 0], ["Sb", "2c", 0.25, 0.25, 0.7566]]}}, "values": {"formation_energy_eV_per_atom": -0.979, "energy_above_hull_meV_per_atom": 34, "cohesive_energy_eV_per_atom": 5.31, "band_gap_eV": 0.0, "states_at_fermi_level_per_eV_per_atom": 0.54, "unenhanced_sommerfeld_coefficient_mJ_per_K2_per_mol_of_atoms": 1.27, "density_g_per_cm3": 6.94, "volume_Å3_per_atom": 28.08, "magnetic_order": "ferromagnetic", "kind_of_order_is_decided_in_this_method": false, "net_moment_μB_per_formula_unit": 0.65, "formation_energy_with_spin_orbit_eV_per_atom": -0.98, "band_gap_with_spin_orbit_eV": 0.0, "states_at_fermi_level_with_spin_orbit_per_eV_per_atom": 0.53, "dimensions_of_bonding": 3, "is_polar": false, "nearest_neighbours_Å": {"Zr–Sb": 3.03, "La–Sb": 3.27}, "neighbours": {"La": "5 Sb (4 at 3.27 and 1 at 3.52 Å), 4 Zr at 3.81 Å and 4 La at 3.99 Å", "Zr": "4 Sb at 3.03 Å, 4 Zr at 3.11 Å and 4 La at 3.81 Å", "Sb": "4 Zr at 3.03 Å and 5 La (4 at 3.27 and 1 at 3.52 Å)"}, "lowest_mixture_of_other_formulas": [{"formula": "LaSb", "space_group": "Fm-3m", "share_of_atoms": 0.667, "formation_energy_eV_per_atom": -1.52, "structure_is_from": "the Materials Project"}, {"formula": "Zr", "share_of_atoms": 0.333}], "energy_above_that_mixture_meV_per_atom": 34}, "notes_on_the_results": {"notes": ["The formation energy is relative to double hcp La, ω-Zr (lower in r²SCAN+rVV10 than its usual form) and rhombohedral Sb.", "Another structure of this formula, one built by analogy with a form of GdZrSb, in space group I4/mmm, lies 19 meV per atom above the crystal.", "The magnetic order is undecided, since the lowest states are too close to rank with confidence."]}, "run_times": {"relaxation_and_ground_state": ["The learned potential PET-MAD, first guess at the structure, which DFT may not use (6 atoms): 11 s on 4 vCPUs (AMD EPYC).", "r²SCAN+rVV10 single point, 8 runs (6 atoms): from 9 s (75 k-points, spin-polarised) to 30 s (294 k-points, spin-polarised, light settings) on 4 vCPUs (AMD EPYC), summing to 2.4 min.", "r²SCAN+rVV10 single point, 6 runs (spin-polarised): from 11 s (12 atoms, 196 k-points, light settings) to 1.7 min (24 atoms, 96 k-points, light settings) on 16 vCPUs (AMD EPYC), summing to 3.5 min.", "r²SCAN+rVV10 relaxation, 2 runs (spin-polarised): 12 s (6 atoms, 216 k-points, 6 steps) and 32 s (12 atoms, 256 k-points, 4 steps) on 16 vCPUs (AMD EPYC).", "r²SCAN+rVV10 single point with band energies (6 atoms, 512 k-points, bands at 144 k-points, spin-polarised): 15 s on 16 vCPUs (AMD EPYC).", "r²SCAN+rVV10 single point with density of states (6 atoms, 128 k-points, 1,024-point k-mesh for the density of states, spin-polarised): 9 s on 16 vCPUs (AMD EPYC).", "r²SCAN+rVV10+SOC single point with density of states (6 atoms, 128 k-points, 1,024-point k-mesh for the density of states): 28 s on 16 vCPUs (AMD EPYC).", "Together these used 91 vCPU-minutes."]}}